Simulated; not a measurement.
{"formula": "NaCrTiS4", "space_group": "Cm", "property": "Bader charges", "method": {"name": "r²SCAN, with Bader's analysis of the density", "program": "our DFT code", "known_error": "In our tests on over 100 crystals, our DFT code's and VASP's mean charges of an element differed by 0.01 e in the median, and by about 0.3 e at most, in perchlorates, where our DFT code's match a calculation with all the electrons."}, "notes": ["Sites are numbered by element in the order of the structure's list, and are given only where an element's atoms differ by 0.05 e or more.", "A Bader charge is not an oxidation state: in a salt it's usually smaller, and in an alloy it also counts how the atoms share the space.", "Our own script averages the atoms' charges, and gives any maximum of the density on a bond between two like atoms of a non-metal or metalloid to those atoms.", "The remaining notes are on the crystal's structure and ground state.", "r²SCAN can choose the wrong magnetic order, or give one to a crystal that really has none."], "caution": "The crystal's structure or ground state is in some doubt; see the notes after the results.", "values": {"mean_charges_e": {"Na": 0.87, "Cr": 1.4, "Ti": 1.89, "S": -1.04}, "charges_of_unlike_sites_e": {"S1": -1.01, "S2": -1.09, "S3": -1.07, "S4": -1.0}, "mean_basin_volumes_Å3": {"Na": 9.9, "Cr": 9.5, "Ti": 8.7, "S": 28.0}}, "structure": {"cell": {"a": 13.857, "b": 3.499, "c": 5.927, "beta": 97}, "sites": [["Na", "2a", 0, 0, 0], ["Cr", "2a", 0.2509, 0, 0.1139], ["Ti", "2a", 0.7503, 0, 0.5927], ["S", "2a", 0.1482, 0, 0.4147], ["S", "2a", 0.3489, 0, 0.8051], ["S", "2a", 0.6542, 0, 0.9195], ["S", "2a", 0.8519, 0, 0.3023]], "relaxed_in": "r²SCAN", "starting_structure": "a calculated one, made by putting other elements into a structure from the Materials Project or the Crystallography Open Database and relaxing it with the learned potential PET-OMat"}, "ground_state": {"method": "r²SCAN", "program": "our DFT code", "energy_above_hull_meV_per_atom": 0, "magnetic_order": "antiferromagnetic"}, "notes_on_the_results": {"notes": ["The remaining notes are on the crystal's structure and ground state.", "Without a U, the gap in r²SCAN of a compound with moments on an open d shell can be several times too narrow."]}, "run_times": {"this_property": ["Our DFT code, r²SCAN single point with Bader charges (14 atoms, 192 k-points, spin-polarised): 56 s on 16 vCPUs (Intel Xeon)."]}}